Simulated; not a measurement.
{"formula": "CeEuPt2Ge4", "space_group": "Amm2", "property": "magnetic ground state among collinear orders", "method": {"name": "r²SCAN", "program": "dft", "known_error": "On compounds of Ce, Yb and the actinides in our tests, it told rightly whether a magnet has a net moment or is an antiferromagnet in 29 of 41, and gave moments to 30 of 43 that have no magnetic order. Its competing phases and elements may have used any of our builds. Put on one zero, their energies agreed within 0.13 meV per atom in nine of ten, but about one magnetic run in fifty ended in another state."}, "notes": ["The moments are spins alone, and a site's is that within a sphere whose radius is about 0.4 of its atom's shortest bond.", "r²SCAN leaves the 4f electron of trivalent Ce at the Fermi level, which can make an insulator a metal. A partly filled 4f shell has several states in r²SCAN, and a calculation can end in one that is up to 0.1 eV per atom above the lowest. r²SCAN puts Eu's filled 4f levels too high, which narrows the gap of a compound of divalent Eu or closes it, and its volume can be 5% too small.", "r²SCAN can give a metal moments that are too large, or that the real one lacks, and can choose the wrong order.", "The moment on Ce is the spin alone, without the orbital moment, which opposes the spin and is usually larger."], "caution": "Some of these results are doubtful; see the notes after them.", "structure": {"cell": {"a": 4.398, "b": 4.39, "c": 17.228}, "sites": [["Ce", "2a", 0, 0, 0], ["Eu", "2b", 0.5, 0, 0.2171], ["Pt", "2a", 0, 0, 0.7896], ["Pt", "2b", 0.5, 0, 0.4316], ["Ge", "2a", 0, 0, 0.3602], ["Ge", "2a", 0, 0, 0.6468], ["Ge", "2b", 0.5, 0, 0.5736], ["Ge", "2b", 0.5, 0, 0.859]], "relaxed_in": "r²SCAN", "starting_structure": "a calculated one from the Open Quantum Materials Database"}, "values": {"magnetic_order": "antiferromagnetic", "kind_of_order_is_decided_in_this_method": false, "net_moment_μB_per_formula_unit": 0.0, "site_moments_μB": {"Ce": [0.98, -0.98], "Eu": [6.77, -6.77]}, "list_of_orders": [{"order": "the ground state's order (spins opposed in all of the Ce–Eu pairs at 4.34 Å, all of the Ce–Ce pairs at 4.39 Å, none at 4.41 Å and half of the Ce–Eu pairs at 5.77 Å)", "energy_meV_per_magnetic_atom": -77}, {"order": "spins opposed in all of the Ce–Eu pairs at 4.34 Å, none of the Ce–Ce pairs at 4.39 Å, none at 4.41 Å and none of the Ce–Eu pairs at 5.77 Å", "energy_meV_per_magnetic_atom": -35}, {"order": "spins opposed in none of the Ce–Eu pairs at 4.34 Å, none of the Ce–Ce pairs at 4.39 Å, none at 4.41 Å and all of the Ce–Eu pairs at 5.77 Å", "energy_meV_per_magnetic_atom": -30}, {"order": "Ce opposed to Eu (spins opposed in all of the Ce–Eu pairs at 4.34 Å, none of the Ce–Ce pairs at 4.39 Å, none at 4.41 Å and all of the Ce–Eu pairs at 5.77 Å)", "energy_meV_per_magnetic_atom": -5.0}, {"order": "parallel spins", "energy_meV_per_magnetic_atom": 0}]}, "ground_state": {"method": "r²SCAN", "program": "dft", "energy_above_hull_meV_per_atom": 2}, "notes_on_the_results": {"notes": ["By their coarse meshes of k-points, the list's energies can be several meV off.", "The magnetic order is undecided, since the lowest states are too close to rank with confidence. One of them has a net moment of 7.8 μB per formula unit, and the values are for another. Spins are opposed in all of the Ce–Eu pairs at 4.34 Å and in half of the Ce–Ce pairs at 4.39 Å. The spins form (011) layers 0.9 to 3.3 Å apart, two up and two down.", "This is the lowest state found from eight collinear starts. The list's distances and energies, per Ce or Eu atom, are from rougher runs with fewer k-points, on the structure relaxed from parallel spins. With the two compared states relaxed and with the full k-points, this state lies 3.8 meV per Ce or Eu atom below parallel spins. The list leaves out further states, from −68 up.", "The list's differences are far larger than the final runs', so its states probably have other fillings of the orbitals, and those differences aren't couplings of the spins.", "Its bands and formation energy have no values with spin–orbit coupling, since the run with it ended with other moments than the run without, which may or may not be the coupling's doing.", "The sizes of their spin moments in μB with the coupling, and in brackets without it, are: Ce 0.03 (0.98), Eu 6.72 (6.77)."]}}